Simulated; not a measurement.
{"formula": "Co2S3", "space_group": "R-3", "property": "relaxed structure and formation energy", "method": {"name": "r²SCAN", "program": "dft", "known_error": "On magnetic metals in our tests, it missed measured formation enthalpies by 0.08 eV per atom and volumes by 2% on average. Its competing phases and elements may have used any of our builds. Put on one zero, their energies agreed within 0.13 meV per atom in nine of ten, but about one magnetic run in fifty ended in another state."}, "notes": ["A learned potential took the relaxation's first steps, and DFT finished it. No distortion of lower symmetry was looked for, except any that an order of spins or orbitals brings, so the crystal may be unstable against one.", "The hull is built from a list of measured and predicted phases of these elements, in the same method. Most of those were relaxed by a learned potential and then loosely by DFT, which in a few left the potential's cell as it was.", "In our tests the cohesive energies of 22 transition metals missed by 0.4 eV per atom on average, and a compound carries its elements' errors in proportion.", "The states at the Fermi level are averaged over about 0.1 eV.", "A label such as Co1 counts that element's sites, in the structure's order.", "Without a U, r²SCAN can turn an insulating sulfide or selenide with moments into a metal, as r²SCAN did GaV₄S₈ in our tests, though most such metals had no gap in HSE06 either.", "r²SCAN can give a metal moments that are too large, or that the real one lacks, and can choose the wrong order."], "caution": "Some of these results are doubtful; see the notes after them.", "structure": {"cell": {"a": 5.809, "c": 15.241}, "sites": [["Co", "3a", 0, 0, 0], ["Co", "3b", 0, 0, 0.5], ["Co", "6c", 0, 0, 0.1734], ["S", "18f", 0.0049, 0.3285, 0.0912]], "relaxed_in": "r²SCAN", "before_relaxation": {"source": "a calculated one from the Alexandria database", "space_group": "R-3", "cell": {"a": 5.827, "c": 14.884}, "sites": [["Co", "3a", 0, 0, 0], ["Co", "3b", 0, 0, 0.5], ["Co", "6c", 0, 0, 0.1764], ["S", "18f", 0.0063, 0.3259, 0.0896]]}}, "values": {"formation_energy_eV_per_atom": -0.462, "energy_above_hull_meV_per_atom": 55, "cohesive_energy_eV_per_atom": 4.12, "band_gap_eV": 0.0, "states_at_fermi_level_per_eV_per_atom": 0.38, "unenhanced_sommerfeld_coefficient_mJ_per_K2_per_mol_of_atoms": 0.9, "density_g_per_cm3": 4.79, "volume_Å3_per_atom": 14.85, "magnetic_order": "ferromagnetic", "kind_of_order_is_decided_in_this_method": false, "net_moment_μB_per_formula_unit": 1.16, "dimensions_of_bonding": 3, "is_polar": false, "nearest_neighbours_Å": {"Co–S": 2.24}, "neighbours": {"Co1": "6 S at 2.35 Å and 2 Co at 2.64 Å [CoS₆ octahedron]", "Co2": "6 S at 2.25 Å [CoS₆ octahedron, angles 84 to 96°]", "Co3": "6 S (3 at 2.24 and 3 at 2.27 Å) and 1 Co at 2.64 Å [CoS₆ octahedron, angles 84 to 100°]", "S": "4 Co at 2.24 to 2.35 Å"}, "lowest_mixture_of_other_formulas": [{"formula": "Co3S4", "space_group": "Fd-3m", "share_of_atoms": 0.7, "formation_energy_eV_per_atom": -0.541, "structure_is_from": "the Materials Project"}, {"formula": "CoS2", "space_group": "Pa-3", "share_of_atoms": 0.3, "formation_energy_eV_per_atom": -0.46, "structure_is_from": "the Materials Project"}], "energy_above_that_mixture_meV_per_atom": 55}, "measured": ["Measured on Co2S3 (phase not stated): density 4.8 g/cm³.", "Measured on Co2S3 (cubic): density 4.8 g/cm³ (298 K).", "Measured on Co2S3 (phase not stated): formation enthalpy -51 kcal/mol (298 K).", "Measured on Co2S3 (phase not stated): formation enthalpy -213.5 kJ/mol (298 K)."], "notes_on_the_results": {"notes": ["Through its 6 S, Co1 shares faces with 2 Co, and corners with 12 Co (Co–S–Co 129 to 132°). Through its 6 S, Co2 shares edges with 6 Co, and corners with 6 Co (Co–S–Co 132°). Through its 6 S, Co3 shares a face with 1 Co, edges with 6 Co, and corners with 3 Co (Co–S–Co 129°).", "The formation energy is relative to ferromagnetic fcc Co (lower in r²SCAN than its usual form) and orthorhombic S₈.", "Another structure of this formula, one from the Materials Project in space group R-3c, lies 32 meV per atom below the crystal. That structure has a formation energy of −0.493 eV per atom and 13.9 Å³ per atom, and is listed with 10 atoms in its primitive cell. On its own mesh of k-points, that structure's gap is 0.1 eV in r²SCAN (a full calculation, which looks between those k-points, may find it up to 1 eV narrower, or closed).", "The magnetic order is undecided, since the lowest states are too close to rank with confidence."]}, "run_times": {"relaxation_and_ground_state": ["The learned potential PET-OMat, first guess at the structure, which DFT may not use (10 atoms): 9 s on 4 vCPUs (AMD EPYC).", "r²SCAN single point, 18 runs (10 atoms): from 9 s to 29 s (both of those: 98 k-points, spin-polarised, light settings) on 4 vCPUs (AMD EPYC), summing to 5.5 min.", "r²SCAN single point, 9 runs: from 7 s (20 atoms, 108 k-points, spin-polarised, light settings) to 43 s (20 atoms, 350 k-points, spin-polarised) on 16 vCPUs, summing to 2.8 min.", "r²SCAN relaxation, 3 runs: from 11 s (10 atoms, 320 k-points, 6 steps) to 81 s (20 atoms, 350 k-points, spin-polarised, 5 steps) on 16 vCPUs (AMD EPYC), summing to 1.7 min.", "r²SCAN single point with band energies (10 atoms, 700 k-points, bands at 294 k-points, spin-polarised): 28 s on 16 vCPUs (AMD EPYC).", "Together these used 1.7 vCPU-hours."]}}